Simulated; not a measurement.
{"formula": "Ag2AuZn4", "space_group": "Cmmm", "property": "plasma frequency and Fermi velocity", "method": {"name": "r²SCAN", "program": "The DFT code and BoltzTraP2 26.3.1", "known_error": "In our tests on 28 metals, its plasma frequencies missed the measured ones by 13% in the median and were mostly too high, most of all in the magnets Fe and FeSn, at 1.7 and 2.6 times the measured."}, "notes": ["BoltzTraP2 interpolated the bands from 738 irreducible k-points. The sums over the Fermi surface are at 300 K, without spin–orbit coupling. The plasma frequency is Drude's, unscreened. All electrons are taken to have one mean free path λ, which isn't calculated. Correlations that make electrons heavier are left out."], "values": {"plasma_frequency_eV": 6.84, "rms_fermi_velocity_1e5_m_per_s": 10.9, "resistivity_times_mean_free_path_1e-16_ohm_m2": 12.0, "lowest_plasma_frequency_eV": 6.39, "highest_plasma_frequency_eV": 7.09, "resistivity_times_mean_free_path_along_best_axis_1e-16_ohm_m2": 11.0, "resistivity_times_mean_free_path_along_worst_axis_1e-16_ohm_m2": 13.8}, "structure": {"cell": {"a": 6.203, "b": 8.634, "c": 4.34}, "sites": [["Ag", "4i", 0, 0.2681, 0], ["Au", "2c", 0.5, 0, 0.5], ["Zn", "4f", 0.25, 0.25, 0.5], ["Zn", "4g", 0.2091, 0, 0]], "relaxed_in": "r²SCAN", "starting_structure": "a calculated one from the Alexandria database"}, "ground_state": {"method": "r²SCAN", "program": "dft", "energy_above_hull_meV_per_atom": 60, "magnetic_order": "none"}, "notes_on_the_results": {"notes": ["The plasma frequency is 7.09 eV along c, 7.01 along a and 6.39 along b, with a root mean square of 6.84. On their own k-mesh, these sums have 0.25 states per eV and atom at the Fermi level.", "The resistivity times λ is 11.0 × 10⁻¹⁶ Ω m² along c, 11.5 along a and 13.8 along b, with a harmonic mean of 12.0."]}, "run_times": {"this_property": ["r²SCAN single point with band energies (7 atoms, 420 k-points, bands at 115 k-points): 14 s on 4 vCPUs (AMD EPYC).", "r²SCAN single point with band energies, 4 runs (7 atoms, 420 k-points): from 9 s (bands at 295 k-points) to 14 s (bands at 320 k-points) on 16 vCPUs (AMD EPYC), summing to 45 s.", "BoltzTraP2, band interpolation and Boltzmann transport, 3 runs (7 atoms, 5 bands): from 8 s (115 irreducible k-points) to 11 s (738 irreducible k-points) on 4 vCPUs (AMD EPYC), summing to 28 s.", "Together these used 15 vCPU-minutes."]}}